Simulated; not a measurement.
{"formula": "TiVWAl", "space_group": "F-43m", "property": "relaxed structure and formation energy", "method": {"name": "r²SCAN", "program": "our DFT code", "known_error": "On magnetic metals in our tests, it missed measured formation enthalpies by 0.08 eV per atom and volumes by 2% on average. Its competing phases and elements may have used any of our builds. Put on one zero, their energies agreed within 0.13 meV per atom in nine of ten, but about one magnetic run in fifty ended in another state."}, "notes": ["A learned potential took the relaxation's first steps, and DFT finished it. No distortion of lower symmetry was looked for, except any that an order of spins or orbitals brings, so the crystal may be unstable against one.", "The values with spin–orbit coupling rest on a further run, with no atom moved and the spins started along c. All the others leave it out. In our tests on six compounds, our DFT code and VASP differed by 0.01 eV per atom on average in the coupling's effect on the formation energy.", "The hull is built from a list of measured and predicted phases of these elements, in the same method. Most of those were relaxed by a learned potential and then loosely by DFT, which in a few left the potential's cell as it was.", "In our tests the cohesive energies of 22 transition metals missed by 0.4 eV per atom on average, and a compound carries its elements' errors in proportion.", "The states at the Fermi level are averaged over about 0.1 eV.", "The formation energy is relative to ω-Ti (lower in r²SCAN than its usual form), bcc V, bcc W and fcc Al.", "Our list of phases has no other structure of this formula, so none was compared.", "r²SCAN can give a metal moments that are too large, or that the real one lacks, and can choose the wrong order."], "structure": {"cell": {"a": 6.235}, "sites": [["Ti", "4a", 0, 0, 0], ["V", "4b", 0.5, 0.5, 0.5], ["W", "4c", 0.25, 0.25, 0.25], ["Al", "4d", 0.75, 0.75, 0.75]], "relaxed_in": "r²SCAN", "before_relaxation": {"source": "a calculated one from the Alexandria database", "space_group": "F-43m", "cell": {"a": 6.24}, "sites": [["Ti", "4a", 0, 0, 0], ["V", "4b", 0.5, 0.5, 0.5], ["W", "4c", 0.25, 0.25, 0.25], ["Al", "4d", 0.75, 0.75, 0.75]]}}, "values": {"formation_energy_eV_per_atom": -0.237, "energy_above_hull_meV_per_atom": 40, "cohesive_energy_eV_per_atom": 5.47, "band_gap_eV": 0.0, "states_at_fermi_level_per_eV_per_atom": 0.29, "unenhanced_sommerfeld_coefficient_mJ_per_K2_per_mol_of_atoms": 0.68, "density_g_per_cm3": 8.49, "volume_Å3_per_atom": 15.15, "magnetic_order": "ferrimagnetic", "kind_of_order_is_decided_in_this_method": true, "net_moment_μB_per_formula_unit": 0.13, "formation_energy_with_spin_orbit_eV_per_atom": -0.224, "band_gap_with_spin_orbit_eV": 0.0, "states_at_fermi_level_with_spin_orbit_per_eV_per_atom": 0.29, "dimensions_of_bonding": 3, "is_polar": false, "nearest_neighbours_Å": {"Ti–Al": 2.7, "Ti–W": 2.7, "V–W": 2.7}, "neighbours": {"Ti": "4 W at 2.70 Å, 4 Al at 2.70 Å and 6 V at 3.12 Å", "V": "4 W at 2.70 Å, 4 Al at 2.70 Å and 6 Ti at 3.12 Å", "W": "4 Ti at 2.70 Å, 4 V at 2.70 Å and 6 Al at 3.12 Å", "Al": "4 Ti at 2.70 Å, 4 V at 2.70 Å and 6 W at 3.12 Å"}, "lowest_mixture_of_other_formulas": [{"formula": "TiAl", "space_group": "P4/mmm", "share_of_atoms": 0.25, "formation_energy_eV_per_atom": -0.444, "structure_is_from": "the Materials Project"}, {"formula": "V3Al", "space_group": "Fm-3m", "share_of_atoms": 0.25, "formation_energy_eV_per_atom": -0.278, "structure_is_from": "our own calculations"}, {"formula": "VW3", "space_group": "Fm-3m", "share_of_atoms": 0.25, "formation_energy_eV_per_atom": -0.092, "structure_is_from": "the Materials Project"}, {"formula": "Ti2WAl", "space_group": "P4/mmm", "share_of_atoms": 0.25, "formation_energy_eV_per_atom": -0.294, "structure_is_from": "OQMD"}], "energy_above_that_mixture_meV_per_atom": 40}, "notes_on_the_results": {"notes": ["It has no gap, as the valence and conduction bands overlap, by at least 0.48 eV.", "With spin–orbit coupling it has no gap, as the valence and conduction bands, of both spins together, overlap by at least 0.27 eV. Without it there is none, as they overlap by at least 0.39 eV. The two overlaps come from different k-points, so a change in them needn't all be the coupling's."]}, "run_times": {"relaxation_and_ground_state": ["The learned potential PET-OMat, first guess at the structure, which DFT may not use (4 atoms): 7 s on 4 vCPUs (Intel Xeon).", "Our DFT code, r²SCAN single point, 4 runs (spin-polarised): from 10 s (4 atoms, 6×6×6 k-mesh) to 2.2 min (8 atoms, 256 k-points, light settings) on 4 vCPUs (Intel Xeon), summing to 4.9 min.", "Our DFT code, r²SCAN relaxation (4 atoms, 9×9×9 k-mesh, spin-polarised, 5 steps): 29 s on 4 vCPUs (Intel Xeon).", "Our DFT code, r²SCAN relaxation (4 atoms, 15×15×15 k-mesh, spin-polarised, 4 steps): 10 s on 16 vCPUs (Intel Xeon).", "Our DFT code, r²SCAN single point, 7 runs (light settings): from 8 s (4 atoms, 8×8×8 k-mesh, spin-polarised) to 66 s (16 atoms, 128 k-points, spin-polarised) on 4 vCPUs (Intel Xeon), summing to 3.0 min.", "Our DFT code, r²SCAN single point with band energies, 3 runs (4 atoms, 15×15×15 k-mesh, spin-polarised): from 20 s (bands at 20 k-points) to 42 s (bands at 132 k-points) on 4 vCPUs (Intel Xeon), summing to 95 s.", "Our DFT code, r²SCAN single point with band energies (4 atoms, 15×15×15 k-mesh, bands at 379 k-points, spin-polarised): 14 s on 16 vCPUs (Intel Xeon).", "Our DFT code, r²SCAN single point with density of states (4 atoms, 13×13×13 k-mesh, spin-polarised): 36 s on 4 vCPUs (Intel Xeon).", "Our DFT code, r²SCAN+SOC single point with density of states (4 atoms, 13×13×13 k-mesh): 36 s on 16 vCPUs (Intel Xeon).", "Our DFT code, r²SCAN+SOC single point with band energies (4 atoms, 13×13×13 k-mesh, bands at 13 k-points): 91 s on 4 vCPUs (Intel Xeon).", "Together these used 65 vCPU-minutes."]}}